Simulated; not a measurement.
{"formula": "LaPdZn4", "space_group": "Pmma", "property": "orbital make-up of the electronic states", "method": {"name": "r²SCAN, with Löwdin's projections of the states", "program": "our DFT code", "known_error": "In our tests on 61 crystals, our DFT code and VASP agreed within 0.05 eV on a centre and 1 point on a share nine times in ten, but another choice of orbitals often changes a share by 10 to 60% of itself, and typically moves a centre by 0.1 eV, or by 0.3 for an early metal's d and 0.7 for a metal's p."}, "notes": ["Our DFT code projects the states on free atoms' orbitals, made orthogonal by Löwdin's method, and our own script averages over energy, so counts and shares are approximate.", "A shell's centre is the mean energy of the middle 80% of its filled states, over all its element's atoms, and its marks are the means around their 10% and 90% points. Its count includes its share of the bonds, so a formally empty shell has one too.", "In our tests against measurement (in arXiv:1505.05245 and arXiv:2007.11150), r²SCAN put the d states of Zn and Cd 1.6 to 3.2 eV too high.", "Energies are from the Fermi level, and states are counted down to −12 eV, or −17 for La 5d and Zn 3d. A shell may have gaps between its marks, so its centre is a mean and needn't be a level. Weight in a distant band can pull a mark far out, and the centre too.", "Densities of states are of both spins, and are converged to about 5%, except beside narrow peaks and in dips. Those at the Fermi level are averaged over about 0.1 eV, so beside a steep edge they take in its tail.", "The d shell of La is wide enough to take in part of the neighbours' states, so its weight in the filled states and at the Fermi level can be too high.", "The f shell of La is empty in the free atom, so its count is mixed in from other states, and its weight in the filled states and at the Fermi level depends much on the projection."], "caution": "Some of these results are doubtful; see the notes after them.", "values": {"filled_shells": {"La 5d": {"electrons_per_atom": 2.8, "centre_eV": -2.04, "lower_mark_eV": -5.5, "upper_mark_eV": -0.2}, "La 4f": {"electrons_per_atom": 0.2, "centre_eV": -1.57, "lower_mark_eV": -4.9, "upper_mark_eV": -0.2}, "Pd 4d": {"electrons_per_atom": 9.5, "centre_eV": -3.71, "lower_mark_eV": -5.4, "upper_mark_eV": -2.5}, "Zn 3d": {"electrons_per_atom": 10.0, "centre_eV": -7.37, "lower_mark_eV": -7.8, "upper_mark_eV": -7.0}}, "states_at_the_fermi_level_per_eV_per_atom": 0.53, "mean_states_per_eV_per_atom_in_ranges_from_the_fermi_level": {"−1.5 to 0 eV": 0.42, "−0.3 to 0 eV": 0.48, "0 to 0.3 eV": 0.57, "0 to 1.5 eV": 0.35}, "shares_at_the_fermi_level_percent": {"La 5d": 40, "La 4f": 4, "Pd 4d": 4, "Zn 3d": 1, "the rest": 51}, "states_at_the_fermi_level_per_eV_per_atom_of_its_element": {"La 5d": 1.26, "La 4f": 0.14, "Pd 4d": 0.13, "Zn 3d": 0.009}}, "structure": {"cell": {"a": 7.873, "b": 4.097, "c": 6.979}, "sites": [["La", "2e", 0.25, 0, 0.3896], ["Pd", "2e", 0.25, 0, 0.792], ["Zn", "2a", 0, 0, 0], ["Zn", "2f", 0.25, 0.5, 0.0465], ["Zn", "4j", 0.0459, 0.5, 0.7266]], "relaxed_in": "r²SCAN", "starting_structure": "a calculated one from the Alexandria database"}, "ground_state": {"method": "r²SCAN", "program": "our DFT code", "energy_above_hull_meV_per_atom": 84, "magnetic_order": "none"}, "notes_on_the_results": {"notes": ["Within 1.5 eV of the Fermi level the density of states, per eV and atom and averaged over about 0.1 eV, is highest (0.57) at +0.15 eV. Within 1.5 eV of the Fermi level it is lowest (0.15) at +1.20 eV.", "The rest of the states lies in shells that aren't named, such as most elements' outer s, or in no orbital, as between the atoms. At the Fermi level it is so large that the named shells are a poor description. Most metals' empty p shells aren't projected on, so their neighbours' counts and shares take in part of that weight."]}, "run_times": {"this_property": ["Our DFT code, r²SCAN single point with density of states (12 atoms, 225 k-points, 1,440-point k-mesh for the density of states): 71 s on 16 vCPUs (Intel Xeon)."]}}